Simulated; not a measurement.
{"formula": "Sb", "space_group": "R-3m", "property": "sound speeds, the Debye temperature, and rough estimates of the thermal conductivity", "method": {"name": "Christoffel's equation for sound, starting from the crystal as relaxed in vdW-DF3-opt2", "program": "VASP 6.6.1", "run_in": "vdW-DF3-opt2", "by_quantity": ["Debye temperature, longitudinal speed of sound, transverse speed of sound: vdW-DF3-opt2, from the elastic constants"], "in_general": "The elastic constants, from strained cells in the ground state's own method, give the speeds and the Debye temperature. Cahill's model gives the conductivity of a glass, and Slack's formula a rough one for the crystal, with no scattering calculated and the anharmonicity guessed from Poisson's ratio. In our test on 51 measured crystals, with r²SCAN's elastic constants, Slack's was typically off by a factor of 2.6, either way. The ground state's own program gives the stresses. Our own scripts fit the elastic constants to them, and apply the published formulas."}, "values": {"longitudinal_sound_speed_of_a_polycrystal_in_km/s": 3.41, "shear_sound_speed_of_a_polycrystal_in_km/s": 2.05, "Debye_mean_of_the_sound_speeds_in_km/s": 2.15, "highest_sound_speed_in_any_direction_in_km/s": 4.28, "lowest_sound_speed_in_any_direction_in_km/s": 1.53, "acoustic_impedance_of_a_polycrystal_in_MRayl": 22.1, "Debye_temperature_from_the_elastic_constants_in_K": 204, "least_lattice_thermal_conductivity_at_300_K_by_Cahill's_model_in_W/(m_K)": 0.41, "lattice_thermal_conductivity_at_300_K_by_Slack's_formula_in_W/(m_K)": 12.2}, "structure": {"cell": {"a": 4.363, "c": 11.325}, "sites": [["Sb", "6c", 0, 0, 0.2336]], "relaxed_in": "vdW-DF3-opt2", "starting_structure": "a measured one from the Crystallography Open Database"}, "notes_on_the_results": {"notes": ["Sound, from the elastic constants by VASP's vdW-DF3-opt2: in a polycrystal 3.41 km/s lengthwise and 2.05 in shear, from a bulk modulus of 39.0 GPa, a shear modulus of 27.3 GPa and a density of 6.50 g/cm³. Its acoustic impedance is 22.1 MRayl.", "The three waves' speeds in km/s are 3.83, 2.95 and 1.53 along a; 2.61, 2.33 and 2.33 along c. Over all directions they range from 1.53 to 4.28.", "Debye temperature: 204 K, from a mean speed of 2.15 km/s, which is over the single crystal's directions and weights the slowest waves most.", "Cahill's model gives 0.41 W/(m K) at 300 K for the conductivity that its lattice would have as a glass, which is roughly the least that it could have.", "Slack's formula gives 12 W/(m K) at 300 K, for 2 atoms in the primitive cell and a Grüneisen parameter of 1.35, which is only guessed from Poisson's ratio, 0.22. No scattering of phonons was calculated."]}, "run_times": {"this_calculation": ["The learned potential PET-OMat, finite-difference Hessian to precondition DFT's relaxation, 4 runs (2 atoms): 8 to 9 s each on 4 vCPUs (Intel Xeon), summing to 35 s.", "VASP, vdW-DF3-opt2 relaxation in a fixed cell for the elastic constants, 4 runs (2 atoms, 19×19×19 k-mesh): from 6.6 min (2 steps) to 9.2 min (3 steps) on 16 vCPUs, summing to 31 min.", "Together these used 8.2 vCPU-hours."]}}